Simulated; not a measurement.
{"series": "Permittivity and gap: perovskite SrTiO₃ with 1 M for Ti and 1 Nb for Ti in 4 formula units, in the lowest arrangement found, stress-free", "what_changes": "M", "about": "These values are gathered from the members' own records, and the series may have further members that aren't given here. A pair of members is compared in the methods that have both. The methods disagree on it if two put it in opposite orders, each by more than any stated margin, and it's otherwise too close to tell if one is within that margin. Signs are counted likewise. A percentage is null where the mean size is within the margin. Agreement between methods doesn't show that they're right.", "quantities": [{"quantity": "1000 over the mean static permittivity", "methods_and_checks": ["DFT in VASP at 0 K, in small ordered cells, from structures that the learned potential PET-MAD proposed. Each functional has its own relaxations. A ferroelectric cell's permittivity is that of one frozen domain. So a dopant or strain that makes it more polar can lower it here, and yet raise it at room temperature, by bringing the Curie point nearer. No such permittivity has a check against measurements. Of the checks against measurements that bear on such cells, r²SCAN+rVV10 passed 2 and missed 3, as the members' records say. It missed the check of changes with doping and alloying. A doped cell is one arrangement in one shape of cell, either of which can decide the sign of a change. Undoped SrTiO₃ is slightly ferroelectric here in r²SCAN+rVV10 and PBEsol, but not in the LDA, so a change that undoes this can raise its permittivity. The real crystal isn't polar even when cold, because of its ions' quantum motion, which is left out here."], "members": [{"member": "Al", "note": "As the cell repeats, its added Nb and Al atoms form endless rows of sites under 4 Å apart. Its own record lists a doubt.", "r²SCAN+rVV10": 7.5, "PBEsol": 5.9, "LDA": 11.4}, {"member": "Ga", "note": "As the cell repeats, its added Nb and Ga atoms form endless rows of sites under 4 Å apart. By formal charges, its ions' shifts give a polarisation in µC/cm² of 4 in r²SCAN+rVV10, 4.8 in PBEsol and 0 in the LDA. Its own record lists a doubt.", "r²SCAN+rVV10": 5.0, "PBEsol": 3.7, "LDA": 5.1}, {"member": "In", "note": "As the cell repeats, its added In and Nb atoms form endless sheets of sites under 4 Å apart. By formal charges, its ions' shifts give a polarisation in µC/cm² of 10.4 in r²SCAN+rVV10, 13.3 in PBEsol and 6.3 in the LDA. Its own record lists a doubt.", "r²SCAN+rVV10": 10.7, "PBEsol": 13.3, "LDA": 6.8}, {"member": "Sc", "note": "As the cell repeats, its added Sc and Nb atoms form endless sheets of sites under 4 Å apart. By formal charges, its ions' shifts give a polarisation in µC/cm² of 7.6 in r²SCAN+rVV10, 9.9 in PBEsol and 3.6 in the LDA. Its own record lists a doubt.", "r²SCAN+rVV10": 7.9, "PBEsol": 9.4, "LDA": 3.4}, {"member": "Y", "note": "As the cell repeats, its added Y and Nb atoms form endless sheets of sites under 4 Å apart. By formal charges, its ions' shifts give a polarisation in µC/cm² of 20.2 in r²SCAN+rVV10, 23.3 in PBEsol and 20.1 in the LDA. Its own record lists a doubt.", "r²SCAN+rVV10": 25.5, "PBEsol": 24.7, "LDA": 21.7}], "agreement": {"margin": 0.4, "all methods": {"on_each_member's_sign": {"agree": 5, "disagree": 0}, "on_each_pair's_order": {"agree": 7, "disagree": 3}}, "PBEsol against r²SCAN+rVV10": {"on_each_member's_sign": {"agree": 5, "disagree": 0}, "on_each_pair's_order": {"agree": 9, "disagree": 0, "too_close_to_tell": 1}, "mean_difference": 0.08, "mean_absolute_difference_as_percent_of_the_mean_size": 13.8, "mean_absolute_difference_in_changes_between_members_as_percent_of_their_mean_size": 25.3}, "LDA against r²SCAN+rVV10": {"on_each_member's_sign": {"agree": 5, "disagree": 0}, "on_each_pair's_order": {"agree": 7, "disagree": 2, "too_close_to_tell": 1}, "mean_difference": -1.64, "mean_absolute_difference_as_percent_of_the_mean_size": 28.6, "mean_absolute_difference_in_changes_between_members_as_percent_of_their_mean_size": 47.1}}}, {"quantity": "the permittivity between fields of ±1 MV/cm along the most polarisable axis", "methods_and_checks": ["DFT in VASP at 0 K, in small ordered cells, from structures that the learned potential PET-MAD proposed. Each functional has its own relaxations. Of the checks against measurements that bear on such cells, r²SCAN+rVV10 passed none and missed 1, as the members' records say. A doped cell is one arrangement in one shape of cell, either of which can decide the sign of a change."], "members": [{"member": "Al", "note": "As the cell repeats, its added Nb and Al atoms form endless rows of sites under 4 Å apart. Its own record lists a doubt.", "r²SCAN+rVV10": 99.5, "PBEsol": 107.0, "LDA": 78.9}, {"member": "Ga", "note": "As the cell repeats, its added Nb and Ga atoms form endless rows of sites under 4 Å apart. Its own record lists a doubt.", "r²SCAN+rVV10": 117.0, "PBEsol": 127.0, "LDA": 95.8}, {"member": "In", "note": "As the cell repeats, its added In and Nb atoms form endless sheets of sites under 4 Å apart. The field switches it in r²SCAN+rVV10 and PBEsol. Its own record lists a doubt.", "r²SCAN+rVV10": 123.0, "PBEsol": 130.0, "LDA": 114.0}, {"member": "Sc", "note": "As the cell repeats, its added Sc and Nb atoms form endless sheets of sites under 4 Å apart. Its own record lists a doubt.", "r²SCAN+rVV10": 115.0, "PBEsol": 117.0, "LDA": 98.7}, {"member": "Y", "note": "As the cell repeats, its added Y and Nb atoms form endless sheets of sites under 4 Å apart. Its own record lists a doubt.", "r²SCAN+rVV10": 46.2, "PBEsol": 49.2, "LDA": 163.0}], "agreement": {"margin": 3.4, "all methods": {"on_each_member's_sign": {"agree": 5, "disagree": 0}, "on_each_pair's_order": {"agree": 4, "disagree": 4, "too_close_to_tell": 2}}, "PBEsol against r²SCAN+rVV10": {"on_each_member's_sign": {"agree": 5, "disagree": 0}, "on_each_pair's_order": {"agree": 8, "disagree": 0, "too_close_to_tell": 2}, "mean_difference": 5.9, "mean_absolute_difference_as_percent_of_the_mean_size": 5.9, "mean_absolute_difference_in_changes_between_members_as_percent_of_their_mean_size": 12.0}, "LDA against r²SCAN+rVV10": {"on_each_member's_sign": {"agree": 5, "disagree": 0}, "on_each_pair's_order": {"agree": 5, "disagree": 4, "too_close_to_tell": 1}, "mean_difference": 9.94, "mean_absolute_difference_as_percent_of_the_mean_size": 36.7, "mean_absolute_difference_in_changes_between_members_as_percent_of_their_mean_size": 168.1}}}, {"quantity": "the gap, in eV", "methods_and_checks": ["DFT in VASP at 0 K, in small ordered cells, from structures that the learned potential PET-MAD proposed. Each functional has its own relaxations, but for the hybrids and any G₀W₀, which are on the r²SCAN+rVV10 structures. Of the checks against measurements that bear on such cells, HSE06 passed 1 and missed none, as the members' records say. A doped cell is one arrangement in one shape of cell, either of which can decide the sign of a change."], "members": [{"member": "Al", "note": "As the cell repeats, its added Nb and Al atoms form endless rows of sites under 4 Å apart. Its own record lists a doubt.", "r²SCAN+rVV10": 1.9, "PBEsol": 1.58, "LDA": 1.61, "HSE06": 2.96, "dielectric-dependent hybrid": 3.1}, {"member": "Ga", "note": "As the cell repeats, its added Nb and Ga atoms form endless rows of sites under 4 Å apart. Its own record lists a doubt.", "r²SCAN+rVV10": 2.01, "PBEsol": 1.67, "LDA": 1.71, "HSE06": 3.09, "dielectric-dependent hybrid": 3.23}, {"member": "In", "note": "As the cell repeats, its added In and Nb atoms form endless sheets of sites under 4 Å apart. Its own record lists a doubt.", "r²SCAN+rVV10": 2.77, "PBEsol": 2.48, "LDA": 2.21, "HSE06": 3.91, "dielectric-dependent hybrid": 4.1}, {"member": "Sc", "note": "As the cell repeats, its added Sc and Nb atoms form endless sheets of sites under 4 Å apart. Its own record lists a doubt.", "r²SCAN+rVV10": 2.65, "PBEsol": 2.35, "LDA": 2.11, "HSE06": 3.78, "dielectric-dependent hybrid": 3.89}, {"member": "Y", "note": "As the cell repeats, its added Y and Nb atoms form endless sheets of sites under 4 Å apart. Its own record lists a doubt.", "r²SCAN+rVV10": 3.1, "PBEsol": 2.77, "LDA": 2.57, "HSE06": 4.27, "dielectric-dependent hybrid": 4.54}], "agreement": {"margin": 0.02, "all methods": {"on_each_member's_sign": {"agree": 5, "disagree": 0}, "on_each_pair's_order": {"agree": 10, "disagree": 0}}, "PBEsol against r²SCAN+rVV10": {"on_each_member's_sign": {"agree": 5, "disagree": 0}, "on_each_pair's_order": {"agree": 10, "disagree": 0}, "mean_difference": -0.316, "mean_absolute_difference_as_percent_of_the_mean_size": 12.7, "mean_absolute_difference_in_changes_between_members_as_percent_of_their_mean_size": 4.1}, "LDA against r²SCAN+rVV10": {"on_each_member's_sign": {"agree": 5, "disagree": 0}, "on_each_pair's_order": {"agree": 10, "disagree": 0}, "mean_difference": -0.444, "mean_absolute_difference_as_percent_of_the_mean_size": 17.9, "mean_absolute_difference_in_changes_between_members_as_percent_of_their_mean_size": 24.7}, "HSE06 against r²SCAN+rVV10": {"on_each_member's_sign": {"agree": 5, "disagree": 0}, "on_each_pair's_order": {"agree": 10, "disagree": 0}, "mean_difference": 1.12, "mean_absolute_difference_as_percent_of_the_mean_size": 44.9, "mean_absolute_difference_in_changes_between_members_as_percent_of_their_mean_size": 8.9}, "dielectric-dependent hybrid against r²SCAN+rVV10": {"on_each_member's_sign": {"agree": 5, "disagree": 0}, "on_each_pair's_order": {"agree": 10, "disagree": 0}, "mean_difference": 1.29, "mean_absolute_difference_as_percent_of_the_mean_size": 51.7, "mean_absolute_difference_in_changes_between_members_as_percent_of_their_mean_size": 18.7}}}]}